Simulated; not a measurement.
{"series": "O in place of the N on the dangling bonds in a stack of Al₂O₃ on Al₀.₂₅Ga₀.₇₅N(0001)", "what_changes": "the site", "about": "These values are gathered from the members' own records, and the series may have further members that aren't given here. A pair of members is compared in the methods that have both. The methods disagree on it if two put it in opposite orders, each by more than any stated margin, and it's otherwise too close to tell if one is within that margin. Signs are counted likewise. A percentage is null where the mean size is within the margin. Agreement between methods doesn't show that they're right.", "quantities": [{"quantity": "the energy that passivation takes up, in eV, with atoms exchanged with their elements and the Fermi level at mid-gap in Al₀.₂₅Ga₀.₇₅N", "methods_and_checks": ["Plane-wave PAW DFT, with waves that fade out about a cutoff of 510 eV and end at 561, the one k-point (¼, ¼, ¼) and 0.01 eV of Gaussian smearing. The meta-GGA r²SCAN and the screened hybrid HSE06 each relaxed all the atoms, at a fixed lattice. The learned potential PET-MAD proposed the forms. Each defect is in its lowest held charge, and a group such as OH is whole unless a note says otherwise. A layer's band edges are calculated apart, in the same functional on a k-mesh, and lined up by the potential at its inner atoms. They are the bulk material's, and lack a thin layer's confinement, though a monolayer's are those of the lone sheet. A crystal's have r²SCAN's shift from spin–orbit coupling, which nothing else has, and a glass's lie in the tails of its bands. Against 10 measured activation energies of H₂'s reaction with dangling bonds and of the H's loss, with zero-point terms, HSE06 was 0.35 eV off on average (16% of their size). That missed our marks, but beat predicting no change between like cases. The others' mean misses were: HISS 0.36 eV (17%), r²SCAN 0.39 eV (18%). At the Si and Ge of a channel, its barriers counted from H₂ in the gas were on average 0.33 eV too low (21%), and its energies to free an H atom 0.48 eV too high (18%). Some of the measured barriers count from H₂ dissolved in the oxide, which could move that first error by 0.1 eV (6%) either way. Those are all in Si, SiGe, SiC or SiO₂, and no other material's, passivant's or step's energy was checked. r²SCAN's anharmonic X–H stretches were on average 2.6% from 12 measured ones, some of them on free surfaces. That failed our check, as it did no better between like cases than predicting no change. Against 10 measured levels of dangling bonds at Si and SiC under SiO₂, HSE06 was 0.58 eV off on average (28% of the gap). That failed our check, as it did no better between like cases than predicting no change. On Si its +1/0 levels were on average 0.31 eV too low (28%), and its 0/−1 levels 0.13 eV too high (12%). On SiC those of a C adatom over a second-layer C, which may not be the measured centre, were 2.01 eV too high (62%). On the hollow site, which was tried afterwards, its +1/0 level was 0.43 eV too low (13%), and its 0/−1 level 0.92 eV too high (28%). Against 46 measured levels of main-group defects in bulk crystals, placed in the middle of such stacks' channels, HSE06 gave a value for 43, and was 0.13 eV off on average (7% of the gap). That missed our marks, but beat predicting no change between like cases. Against 24 measured levels of transition metals placed likewise, HSE06 was 0.18 eV off on average (13% of the gap). That passed our check. Against 9 measured levels in insulators, which are less surely assigned, HSE06 gave a value for 7, and was 0.54 eV off on average (8% of the insulator's calculated gap), mostly too low. That missed our marks, but beat predicting no change between like cases. Against 36 measured valence offsets at insulators, HSE06 was 0.73 eV off on average (36% of their size), mostly too low. That missed our marks, but beat predicting no change between like cases. HSE06's isotropic hyperfine couplings were a median of 22% from 9 measured ones. That missed our marks, but beat predicting no change between like cases. For Al₂O₃ on Al₀.₂₅Ga₀.₇₅N(0001), the HSE06 barrier for holes from Al₀.₂₅Ga₀.₇₅N into amorphous Al₂O₃, at its (0001) face, is 0.77 eV (77%) under the median of 2 laboratories' measurements. For Al₂O₃ on Al₀.₂₅Ga₀.₇₅N(0001), the HSE06 barrier for electrons from Al₀.₂₅Ga₀.₇₅N into amorphous Al₂O₃, at its (0001) face, is 0.64 eV (30%) under one laboratory's measurement. On Al₂O₃ on Al₀.₂₅Ga₀.₇₅N(0001): The disorder of so small a cell leaves a built-in field of about 0.6 V/nm in the film, in HSE06, which shifts its levels with depth. The Al₂O₃ has partly ordered, following the crystal, with its O in five planes, so it is no true glass, though its band edges are taken as the glass's."], "members": [{"member": "a dangling bond on N, backed by three Al, at H168, 1.3 Å into the Al₀.₂₅Ga₀.₇₅N from interface 2, the N face, (000-1), of Al₀.₂₅Ga₀.₇₅N under Al₂O₃", "note": "At mid-gap HSE06 has the charge −1 when bare, and 0 with the passivant. ", "HSE06": -4.55, "HISS": -4.65, "r²SCAN": -4.38}, {"member": "a dangling bond on N, backed by three Ga, at H166, 1.2 Å into the Al₀.₂₅Ga₀.₇₅N from interface 2, the N face, (000-1), of Al₀.₂₅Ga₀.₇₅N under Al₂O₃", "note": "At mid-gap HSE06 has the charge −1 when bare, and 0 with the passivant.", "HSE06": -4.09, "HISS": -4.17, "r²SCAN": -3.9}, {"member": "a dangling bond on N, backed by two Ga and one Al, at H167, 1.3 Å into the Al₀.₂₅Ga₀.₇₅N from interface 2, the N face, (000-1), of Al₀.₂₅Ga₀.₇₅N under Al₂O₃", "note": "At mid-gap HSE06 has the charge −1 when bare, and 0 with the passivant.", "HSE06": -4.3, "HISS": -4.38, "r²SCAN": -4.12}], "agreement": {"margin": 0.05, "all methods": {"on_each_member's_sign": {"agree": 3, "disagree": 0}, "on_each_pair's_order": {"agree": 3, "disagree": 0}}, "HISS against HSE06": {"on_each_member's_sign": {"agree": 3, "disagree": 0}, "on_each_pair's_order": {"agree": 3, "disagree": 0}, "mean_difference": -0.0867, "mean_absolute_difference_as_percent_of_the_mean_size": 2.0, "mean_absolute_difference_in_changes_between_members_as_percent_of_their_mean_size": 4.3}, "r²SCAN against HSE06": {"on_each_member's_sign": {"agree": 3, "disagree": 0}, "on_each_pair's_order": {"agree": 3, "disagree": 0}, "mean_difference": 0.18, "mean_absolute_difference_as_percent_of_the_mean_size": 4.2, "mean_absolute_difference_in_changes_between_members_as_percent_of_their_mean_size": 4.3}}}]}